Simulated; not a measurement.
{"formula": "CsNiVBr6", "space_group": "C2", "property": "effective masses", "method": {"name": "r²SCAN+U+rVV10 without spin–orbit coupling or phonons, as the bare bands' conductivity masses, averaged over each edge's carriers at 300 K", "program": "The DFT code and BoltzTraP2 26.3.1"}, "notes": ["A carrier's mass is the harmonic mean over directions.", "The distance to the next band is the least at one k-point, among the states within 0.1 eV of the edge.", "A density-of-states mass is that of one band with both spins which would hold as many carriers.", "The moments are held in their order, which a real crystal may have lost at 300 K. Another order, even of nearly the same energy, can halve or double a heavy mass.", "Values are capped at 50 mₑ. A heavier mass is only rough, and the interpolation's noise can make it far too light.", "These masses can depend strongly on the U, and with the same U two codes differed by a quarter in one of our tests. Real carriers in such a crystal may hop as small polarons, which are left out.", "Coordinates of k are in the reciprocal axes of the conventional cell.", "The remaining notes are on the crystal's structure and ground state.", "The crystal's structure is within 0.1 Å of space group P312.", "In our tests on five chlorides and bromides, the gap in r²SCAN with a U was up to 1.5 eV too narrow.", "r²SCAN+U+rVV10 can choose the wrong magnetic order, or give one to a crystal that really has none.", "With a U, an order of the d orbitals can distort a crystal far more than it really does."], "caution": "Some of these results are doubtful; see the notes after them.", "values": {"electron_mass_mₑ": 8.0, "electron_masses_by_direction_mₑ": {"at 3° from the normal to the bc plane": 4.8, "along b": 6.6, "at 3° from c": "over 50"}, "electron_density_of_states_mass_mₑ": 3.8, "effective_density_of_conduction_states_at_300_K_per_cm3": 1.9e+20, "conduction_bottom_at": "zone-boundary point k = (0, 1, 0)", "distance_to_the_next_conduction_band_of_its_spin_eV": 1.17, "distance_to_the_conduction_bottom_of_the_other_spin_eV": 1.26, "hole_mass_mₑ": 17, "hole_masses_by_direction_mₑ": {"at 6° from a": 10, "along b": 18, "at 6° from the normal to the ab plane": 47}, "hole_density_of_states_mass_mₑ": 9.4, "effective_density_of_valence_states_at_300_K_per_cm3": 7.2e+20, "valence_top_at": "near k = (0, 0.33, 0)", "distance_to_the_next_valence_band_of_its_spin_eV": 0.04, "distance_to_the_valence_top_of_the_other_spin_eV": 0.22}, "structure": {"cell": {"a": 6.571, "b": 11.364, "c": 8.171, "beta": 90.35}, "sites": [["Cs", "2a", 0, 0, 0], ["Ni", "2b", 0, 0.6671, 0.5], ["V", "2b", 0, 0.3317, 0.5], ["Br", "4c", 0.1316, 0.4999, 0.6798], ["Br", "4c", 0.1815, 0.1833, 0.6783], ["Br", "4c", 0.1815, 0.8194, 0.6779]], "relaxed_in": "r²SCAN+U+rVV10 (U = 2.4 eV on Ni and 1 eV on V)", "starting_structure": "a calculated one from the Alexandria database"}, "ground_state": {"method": "r²SCAN+U+rVV10", "program": "dft", "energy_above_hull_meV_per_atom": 64, "magnetic_order": "ferrimagnetic"}, "notes_on_the_results": {"notes": ["Electrons, whose edge lies at the zone-boundary point k = (0, 1, 0): 4.75 mₑ at 3° from the normal to the bc plane, 6.64 along b and 67 at 3° from c, with a harmonic mean of 7.98. Their density-of-states mass, that of one band with both spins which would hold as many carriers as all their valleys do, is 3.82 mₑ. At the edge's own wavevector, the next band of its spin lies 1.33 eV higher. Among the states within 0.1 eV of the edge, that vertical distance falls to about 1.17 eV. The other spin's edge lies about 1.26 eV higher.", "HSE06 puts the valence top at Γ, so the holes' masses may differ from these.", "The gap of these bands, 1.35 eV, is well under HSE06's, 2.56, but HSE06 can overstate the gaps of such compounds, so either may be the nearer.", "The remaining notes are on the crystal's structure and ground state.", "The crystal's relaxation began in space group P312 with 9 atoms in the primitive cell, and didn't keep that symmetry."], "on_the_method": {"known_error": "We have no test on magnets or on bands as narrow as its electrons' and holes', whose masses depend strongly on the functional and the U, and whose real carriers often hop as small polarons."}}, "run_times": {"this_property": ["r²SCAN+U+rVV10 single point with band energies, 6 runs (9 atoms, 144 k-points, spin-polarised): from 16 s (bands at 1 k-point) to 76 s (bands at 320 k-points) on 16 vCPUs, summing to 3.9 min.", "BoltzTraP2, band interpolation and Boltzmann transport (9 atoms, 7 bands, 379 irreducible k-points): 6 s on 4 vCPUs (AMD EPYC).", "Together these used 62 vCPU-minutes."]}}